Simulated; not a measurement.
{"formula": "ZnIn2S4", "space_group": "R3m", "property": "electronic permittivity and Born charges", "method": {"name": "HSE06 perturbation theory, with the ions held, on the structure from r²SCAN+rVV10", "program": "dft", "known_error": "In our tests of HSE06 on 19 crystals without moments, the electronic permittivity was typically 2% from the measured one, and at worst 35% too low."}, "notes": ["The structure's stability wasn't tested in HSE06.", "The remaining notes are on the crystal's structure and ground state.", "A real form can lie above another if it is made at high pressure or temperature. DFT can also misrank two forms, as r²SCAN puts rutile above anatase, and hcp Co above bcc."], "caution": "Some of these results are doubtful; see the notes after them.", "values": {"electronic_permittivity": null, "refractive_index": null, "principal_refractive_indices": null, "birefringence": null, "reflectance_below_the_gap": null, "electronic_polarisability_Å3_per_formula_unit": null, "electronic_permittivity_tensor": null, "born_charges_e": null}, "structure": {"cell": {"a": 3.875, "c": 73.333}, "sites": [["Zn", "3a", 0, 0, 0], ["Zn", "3a", 0, 0, 0.1668], ["In", "3a", 0, 0, 0.2814], ["In", "3a", 0, 0, 0.448], ["In", "3a", 0, 0, 0.5606], ["In", "3a", 0, 0, 0.7272], ["S", "3a", 0, 0, 0.0461], ["S", "3a", 0, 0, 0.1317], ["S", "3a", 0, 0, 0.2129], ["S", "3a", 0, 0, 0.5071], ["S", "3a", 0, 0, 0.5939], ["S", "3a", 0, 0, 0.6737], ["S", "3a", 0, 0, 0.7605], ["S", "3a", 0, 0, 0.9652]], "relaxed_in": "r²SCAN+rVV10", "starting_structure": "a measured one from the Crystallography Open Database"}, "ground_state": {"method": "r²SCAN+rVV10", "program": "dft", "energy_above_hull_meV_per_atom": 78, "magnetic_order": "none"}, "notes_on_the_results": {"notes": ["The numbers that follow are only as calculated, and are too unsure to count as results. The response to a field didn't converge with the k-points of our usual mesh, and no finer one was run.", "Electronic permittivity ε∞, with the ions held: 6.08 in the plane of a and b and 6.35 along c, with a mean of 6.17. Well below the gap and above the vibrations, the mean gives a refractive index of 2.485, and the birefringence is 0.054, with the higher index for a field along c.", "Born charges in e, as means over directions, with their range over an element's sites: Zn +2.09 to +2.12, In +2.79 to +3.38, S −2.24 to −1.69.", "Where the gap without exact exchange is narrow or closed, as it is here, HSE06's electronic permittivity can be far off.", "The remaining notes are on the crystal's structure and ground state.", "The crystal's relaxation moved far from the starting structure.", "The crystal lies 78 meV per atom above another structure of this formula, one from the Materials Project in space group Fd-3m.", "At its size, the gap in r²SCAN+rVV10 is typically 20 to 40% too narrow, by our tests, and can be under half the real one."]}, "run_times": {"this_property": ["HSE06 single point (14 atoms, 49 k-points): 34 s on 16 vCPUs (Intel Xeon).", "HSE06 DFPT permittivity and Born charges with their ground state (14 atoms, 49 k-points): 18 min on 32 vCPUs (AMD EPYC).", "Together these used 9.6 vCPU-hours."]}}